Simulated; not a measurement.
{"formula": "LiAgCaCl4", "space_group": "Imma", "property": "electric field gradients and quadrupole couplings", "method": {"name": "r²SCAN", "program": "dft", "known_error": "In our tests on 74 crystals, 83 quadrupole couplings of various elements lay typically 10% from the measured ones, and within 25% four times in five, though small ones can be far off."}, "notes": ["The gradients are for atoms at rest. Vzz is the tensor's principal value of largest size. A coupling is the size of eQVzz/h, for the isotope's tabulated quadrupole moment Q (Stone, IAEA, INDC(NDS)-0833, 2021). A site's number counts its element's sites in the structure's order.", "The remaining notes are on the crystal's structure and ground state.", "r²SCAN puts Cu's and Ag's filled d levels too high, so such a compound's gap is typically 1 to 2 eV too narrow, and can close."], "structure": {"cell": {"a": 7.567, "b": 8.14, "c": 10.963}, "sites": [["Li", "4c", 0.25, 0.25, 0.25], ["Ag", "4e", 0, 0.25, 0.6597], ["Ca", "4a", 0, 0, 0], ["Cl", "8h", 0, 0.0344, 0.2461], ["Cl", "8i", 0.2413, 0.25, 0.0061]], "relaxed_in": "r²SCAN", "starting_structure": "a calculated one from the Alexandria database"}, "values": {"sites": {"Li": {"Vzz_1e21_V_per_m2": 0.044, "asymmetry": 0.01, "isotope": "7Li", "quadrupole_coupling_size_MHz": 0.042, "highest_NQR_line_MHz": 0.021}, "Ag": {"Vzz_1e21_V_per_m2": -5.82, "asymmetry": 0.53}, "Ca": {"Vzz_1e21_V_per_m2": -1.24, "asymmetry": 0.42, "isotope": "43Ca", "quadrupole_coupling_size_MHz": 1.22, "highest_NQR_line_MHz": 0.257}, "Cl1": {"Vzz_1e21_V_per_m2": 6.27, "asymmetry": 0.11, "Vzz_axis": "towards a neighbouring Ag", "isotope": "35Cl", "quadrupole_coupling_size_MHz": 12.4, "highest_NQR_line_MHz": 6.21}, "Cl2": {"Vzz_1e21_V_per_m2": 3.54, "asymmetry": 0.34, "Vzz_axis": "towards a neighbouring Ag", "isotope": "35Cl", "quadrupole_coupling_size_MHz": 6.99, "highest_NQR_line_MHz": 3.56}}}, "ground_state": {"method": "r²SCAN", "program": "dft", "energy_above_hull_meV_per_atom": 18, "magnetic_order": "none"}, "notes_on_the_results": {"notes": ["By Löwdin's projections, Cl1's p orbital along the axis of Vzz holds 1.84 electrons, and the two across it 1.90 each on average; Cl2's p orbital along the axis of Vzz holds 1.84 electrons, and the two across it 1.87 each on average. These counts move charge from anions to cations, so they compare only between sites with like neighbours, and to about 0.03 electron. In our tests an imbalance of under 0.2 electron followed the gradient poorly."]}, "run_times": {"this_property": ["r²SCAN single point with electric field gradients (14 atoms, 5×5×5 k-mesh): 19 s on 4 vCPUs (Intel Xeon).", "r²SCAN single point (14 atoms, 5×5×5 k-mesh): 38 s on 4 vCPUs (Intel Xeon).", "Together these used 3.8 vCPU-minutes."]}}